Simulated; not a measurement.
{"formula": "InGaS3", "space_group": "P6_1", "property": "infrared spectrum", "method": {"name": "r²SCAN, from the harmonic vibrations at Γ and the Born charges", "program": "dft", "known_error": "In our tests of r²SCAN on 200 measured infrared and Raman lines of 41 crystals, half of the frequencies were within 1.6% and nine in ten within 7%, soft ones worst, but no intensity was compared with a measurement."}, "notes": ["By symmetry, the optical modes are 15E2, seen in Raman spectra alone; 14A + 14E1, seen in both Raman and infrared spectra; and 15B, seen in neither.", "Only a few kinds of bond are examined in naming a mode's motion, so it may also stretch others.", "The lines are at their harmonic, transverse frequencies. Stability away from Γ wasn't calculated. Intensities are areas, averaged over directions and for a mole of the formula as it's written. A relative one has the largest as 100, and is null where symmetry forbids the line. Brackets give the direction of the field that is absorbed. Only the main shares of the kinetic energy are given.", "The remaining notes are on the crystal's structure and ground state.", "The gap in r²SCAN is typically 20 to 30% too narrow, by our tests."], "values": {"infrared_active_lines": 28, "strongest_line_cm-1": 341, "its_intensity_km_per_mol": 354, "total_intensity_km_per_mol": 1657, "highest_polar_longitudinal_frequency_cm-1": 392, "lines": [{"frequency_cm-1": 39, "symmetry": "A (∥ c)", "relative_intensity": 0, "raman_active": true, "kinetic_energy": "In 43%, S 34%, Ga 22%"}, {"frequency_cm-1": 41, "symmetry": "E2", "relative_intensity": null, "raman_active": true, "kinetic_energy": "In 50%, S 29%, Ga 21%"}, {"frequency_cm-1": 44, "symmetry": "A (∥ c)", "relative_intensity": 0, "raman_active": true, "kinetic_energy": "In 41%, S 35%, Ga 23%"}, {"frequency_cm-1": 54, "symmetry": "E1 (⊥ c)", "relative_intensity": 0, "raman_active": true, "kinetic_energy": "In 58%, S 30%"}, {"frequency_cm-1": 55, "symmetry": "B", "relative_intensity": null, "raman_active": false, "kinetic_energy": "In 66%, S 18%, Ga 17%"}, {"frequency_cm-1": 67, "symmetry": "E2", "relative_intensity": null, "raman_active": true, "kinetic_energy": "In 66%, S 19%, Ga 16%"}, {"frequency_cm-1": 76, "symmetry": "E1 (⊥ c)", "relative_intensity": 0, "raman_active": true, "kinetic_energy": "Ga 35%, In 34%, S 32%"}, {"frequency_cm-1": 80, "symmetry": "B", "relative_intensity": null, "raman_active": false, "kinetic_energy": "In 69%, S 19%"}, {"frequency_cm-1": 86, "symmetry": "A (∥ c)", "relative_intensity": 4, "raman_active": true, "kinetic_energy": "Ga 43%, In 41%, S 16%"}, {"frequency_cm-1": 93, "symmetry": "B", "relative_intensity": null, "raman_active": false, "kinetic_energy": "In 45%, Ga 37%, S 18%"}, {"frequency_cm-1": 98, "symmetry": "E2", "relative_intensity": null, "raman_active": true, "kinetic_energy": "In 42%, Ga 33%, S 24%"}, {"frequency_cm-1": 102, "symmetry": "E1 (⊥ c)", "relative_intensity": 0, "raman_active": true, "kinetic_energy": "Ga 44%, In 39%, S 17%"}, {"frequency_cm-1": 104, "symmetry": "A (∥ c)", "relative_intensity": 3, "raman_active": true, "kinetic_energy": "Ga 37%, In 32%, S 30%"}, {"frequency_cm-1": 114, "symmetry": "B", "relative_intensity": null, "raman_active": false, "kinetic_energy": "Ga 52%, S 30%, In 17%"}, {"frequency_cm-1": 116, "symmetry": "E1 (⊥ c)", "relative_intensity": 0, "raman_active": true, "kinetic_energy": "In 36%, Ga 35%, S 29%"}, {"frequency_cm-1": 116, "symmetry": "E2", "relative_intensity": null, "raman_active": true, "kinetic_energy": "In 39%, Ga 33%, S 27%"}, {"frequency_cm-1": 120, "symmetry": "E2", "relative_intensity": null, "raman_active": true, "kinetic_energy": "Ga 44%, S 29%, In 27%"}, {"frequency_cm-1": 123, "symmetry": "B", "relative_intensity": null, "raman_active": false, "kinetic_energy": "S 40%, Ga 32%, In 28%"}, {"frequency_cm-1": 141, "symmetry": "E1 (⊥ c)", "relative_intensity": 12, "raman_active": true, "kinetic_energy": "Ga 42%, In 33%, S 25%"}, {"frequency_cm-1": 143, "symmetry": "E2", "relative_intensity": null, "raman_active": true, "kinetic_energy": "Ga 39%, S 35%, In 26%"}, {"frequency_cm-1": 146, "symmetry": "A (∥ c)", "relative_intensity": 1, "raman_active": true, "kinetic_energy": "Ga 37%, In 36%, S 27%"}, {"frequency_cm-1": 152, "symmetry": "B", "relative_intensity": null, "raman_active": false, "kinetic_energy": "Ga 35%, S 35%, In 30%"}, {"frequency_cm-1": 162, "symmetry": "A (∥ c)", "relative_intensity": 15, "raman_active": true, "kinetic_energy": "S 91%"}, {"frequency_cm-1": 180, "symmetry": "A (∥ c)", "relative_intensity": 74, "raman_active": true, "kinetic_energy": "S 75%, In 20%"}, {"frequency_cm-1": 188, "symmetry": "E1 (⊥ c)", "relative_intensity": 1, "raman_active": true, "kinetic_energy": "S 95%"}, {"frequency_cm-1": 195, "symmetry": "B", "relative_intensity": null, "raman_active": false, "kinetic_energy": "S 95%"}, {"frequency_cm-1": 206, "symmetry": "E2", "relative_intensity": null, "raman_active": true, "kinetic_energy": "S 81%"}, {"frequency_cm-1": 211, "symmetry": "E1 (⊥ c)", "relative_intensity": 0, "raman_active": true, "kinetic_energy": "S 82%"}, {"frequency_cm-1": 224, "symmetry": "E2", "relative_intensity": null, "raman_active": true, "kinetic_energy": "S 93%"}, {"frequency_cm-1": 235, "symmetry": "A (∥ c)", "relative_intensity": 23, "raman_active": true, "kinetic_energy": "S 91%"}, {"frequency_cm-1": 238, "symmetry": "B", "relative_intensity": null, "raman_active": false, "kinetic_energy": "S 93%"}, {"frequency_cm-1": 249, "symmetry": "E1 (⊥ c)", "relative_intensity": 9, "raman_active": true, "kinetic_energy": "S 86%"}, {"frequency_cm-1": 251, "symmetry": "E2", "relative_intensity": null, "raman_active": true, "kinetic_energy": "S 82%"}, {"frequency_cm-1": 257, "symmetry": "B", "relative_intensity": null, "raman_active": false, "kinetic_energy": "S 68%, Ga 24%"}, {"frequency_cm-1": 272, "symmetry": "B", "relative_intensity": null, "raman_active": false, "kinetic_energy": "S 82%"}, {"frequency_cm-1": 274, "symmetry": "E2", "relative_intensity": null, "raman_active": true, "kinetic_energy": "S 79%"}, {"frequency_cm-1": 277, "symmetry": "A (∥ c)", "relative_intensity": 0, "raman_active": true, "kinetic_energy": "S 76%"}, {"frequency_cm-1": 277, "symmetry": "E1 (⊥ c)", "relative_intensity": 73, "raman_active": true, "kinetic_energy": "S 76%, In 15%"}, {"frequency_cm-1": 283, "symmetry": "A (∥ c)", "relative_intensity": 3, "raman_active": true, "kinetic_energy": "S 74%, In 23%"}, {"frequency_cm-1": 286, "symmetry": "E1 (⊥ c)", "relative_intensity": 53, "raman_active": true, "kinetic_energy": "S 76%, In 17%"}, {"frequency_cm-1": 288, "symmetry": "E2", "relative_intensity": null, "raman_active": true, "kinetic_energy": "S 77%"}, {"frequency_cm-1": 293, "symmetry": "B", "relative_intensity": null, "raman_active": false, "kinetic_energy": "S 78%"}, {"frequency_cm-1": 303, "symmetry": "A (∥ c)", "relative_intensity": 17, "raman_active": true, "kinetic_energy": "S 74%, Ga 25%", "motion": "stretches Ga–S"}, {"frequency_cm-1": 310, "symmetry": "B", "relative_intensity": null, "raman_active": false, "kinetic_energy": "S 72%, Ga 25%", "motion": "stretches Ga–S"}, {"frequency_cm-1": 310, "symmetry": "E2", "relative_intensity": null, "raman_active": true, "kinetic_energy": "S 80%, Ga 16%"}, {"frequency_cm-1": 310, "symmetry": "E1 (⊥ c)", "relative_intensity": 9, "raman_active": true, "kinetic_energy": "S 82%"}, {"frequency_cm-1": 327, "symmetry": "A (∥ c)", "relative_intensity": 19, "raman_active": true, "kinetic_energy": "S 81%, Ga 18%", "motion": "stretches Ga–S"}, {"frequency_cm-1": 331, "symmetry": "B", "relative_intensity": null, "raman_active": false, "kinetic_energy": "S 84%, Ga 15%", "motion": "stretches Ga–S"}, {"frequency_cm-1": 336, "symmetry": "E2", "relative_intensity": null, "raman_active": true, "kinetic_energy": "S 79%, Ga 21%", "motion": "stretches Ga–S"}, {"frequency_cm-1": 341, "symmetry": "E1 (⊥ c)", "relative_intensity": 100, "raman_active": true, "kinetic_energy": "S 75%, Ga 24%", "motion": "stretches Ga–S"}, {"frequency_cm-1": 361, "symmetry": "A (∥ c)", "relative_intensity": 11, "raman_active": true, "kinetic_energy": "S 83%, Ga 17%", "motion": "stretches Ga–S"}, {"frequency_cm-1": 362, "symmetry": "B", "relative_intensity": null, "raman_active": false, "kinetic_energy": "S 83%, Ga 17%", "motion": "stretches Ga–S"}, {"frequency_cm-1": 363, "symmetry": "E1 (⊥ c)", "relative_intensity": 9, "raman_active": true, "kinetic_energy": "S 87%", "motion": "stretches Ga–S"}, {"frequency_cm-1": 364, "symmetry": "E2", "relative_intensity": null, "raman_active": true, "kinetic_energy": "S 87%", "motion": "stretches Ga–S"}, {"frequency_cm-1": 368, "symmetry": "A (∥ c)", "relative_intensity": 8, "raman_active": true, "kinetic_energy": "S 77%, Ga 23%", "motion": "stretches Ga–S"}, {"frequency_cm-1": 374, "symmetry": "E2", "relative_intensity": null, "raman_active": true, "kinetic_energy": "S 78%, Ga 21%", "motion": "stretches Ga–S"}, {"frequency_cm-1": 376, "symmetry": "B", "relative_intensity": null, "raman_active": false, "kinetic_energy": "S 84%, Ga 16%", "motion": "stretches Ga–S"}, {"frequency_cm-1": 377, "symmetry": "E1 (⊥ c)", "relative_intensity": 23, "raman_active": true, "kinetic_energy": "S 74%, Ga 26%", "motion": "stretches Ga–S"}]}, "structure": {"cell": {"a": 6.777, "c": 18.056}, "sites": [["In", "6a", 0.003, 0.3323, 0], ["Ga", "6a", 0.0152, 0.3319, 0.6387], ["S", "6a", 0.0021, 0.7074, 0.011], ["S", "6a", 0.0295, 0.6596, 0.3523], ["S", "6a", 0.0399, 0.366, 0.1489]], "relaxed_in": "r²SCAN", "starting_structure": "a calculated one from the Materials Cloud three-dimensional crystals database, as copied in the data set Massive Atomic Diversity"}, "ground_state": {"method": "r²SCAN", "program": "dft", "energy_above_hull_meV_per_atom": 0, "magnetic_order": "none"}, "notes_on_the_results": {"notes": ["The Born charges, as means over directions and each element's atoms, are 3.12 for In, 2.56 for Ga and −1.89 for S. A line's dipole needn't follow from the mean Born charges, since their principal values run from 2.57 to 3.90 for In, from 2.01 to 3.14 for Ga and from −2.71 to −0.96 for S."]}, "run_times": {"this_property": ["r²SCAN DFPT Γ-point phonons, permittivity and Born charges with their ground state (30 atoms, 32 k-points, further k-points of its own for the field's response): 2.4 min on 16 vCPUs (AMD EPYC)."]}}